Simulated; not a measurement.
{"formula": "CaSeO4", "space_group": "P6_422", "property": "refractive index and optical absorption", "method": {"name": "r²SCAN by independent particles, moved to HSE06's gap, without excitons, local fields, phonons or spin–orbit coupling", "program": "dft", "known_error": "In our tests on 54 crystals with direct gaps over 1.2 eV, it missed the refractive index measured below the gap by 3% on average, while Abbe numbers were about a quarter too high, and absorption near the edge was often only half the measured."}, "notes": ["The remaining notes are on the crystal's structure and ground state.", "The gap in r²SCAN is typically 20 to 30% too narrow, by our tests."], "caution": "The crystal's structure or ground state is in some doubt; see the notes after the results.", "structure": {"cell": {"a": 7.177, "c": 6.612}, "sites": [["Ca", "3c", 0.5, 0, 0], ["Se", "3d", 0.5, 0, 0.5], ["O", "12k", 0.1434, 0.4423, 0.679]], "relaxed_in": "r²SCAN", "starting_structure": "a guess, made by putting other elements into another crystal's structure, and relaxing or resizing it with learned potentials"}, "values": {"refractive_index_at_long_wavelengths": 1.62, "electronic_permittivity": 2.63, "refractive_index_at_589_nm": 1.64, "refractive_index_at_589_nm_by_polarisation": {"across c": 1.61, "along c": 1.68}, "birefringence_at_long_wavelengths": 0.065, "birefringence_at_589_nm": 0.069, "abbe_number": 55, "onset_of_direct_absorption_at_1_per_μm_eV": 6.69, "onset_above_band_gap_eV": 0.7, "onset_of_direct_absorption_at_10_per_μm_eV": 7.07, "direct_absorption_at_589_nm_per_μm": 0, "efficiency_of_an_ideal_solar_cell_0.5_μm_thick_by_direct_absorption_percent": 0.0}, "ground_state": {"method": "r²SCAN", "program": "dft", "energy_above_hull_meV_per_atom": 21, "magnetic_order": "none"}, "notes_on_the_results": {"notes": ["Every transition is moved up by 1.28 eV, which makes the least direct gap 5.99 eV, as in HSE06. That is also its band gap.", "The transition across r²SCAN's least direct gap, at Γ, is weak: its Kane energy 2|p|²/m is 0.05 eV, as a mean over polarisations (0.00 across c and 0.16 along c). The first transition at that point whose mean Kane energy is 1 eV or more lies 0.88 eV higher.", "Direct absorption that is under 1 per μm, but can still matter in a thick piece, begins at the least direct gap of 5.99 eV.", "Some polarisation reaches 1 per μm at 6.65 eV, and at 6.75 eV all of them do, a spread of 0.10 eV. By axis, it is first reached at 6.75 eV across c and 6.65 eV along c.", "Up to 13 eV, the mean ε₂, smoothed by 0.1 eV, has 6 peaks, of which the lowest in energy and the most prominent are 1.9 at 8.0 eV, 3.2 at 9.8 eV, 3.4 at 10.8 eV and 3.0 at 12.2 eV.", "The onsets share the error of HSE06's gap. In our tests on crystals other than halides to which it gave 4 to 6 eV, HSE06 missed 14 measured band gaps by 0.4 eV on average, nearly always too narrow, and 28 edges of absorption by as much, either way.", "The remaining notes are on the crystal's structure and ground state.", "The crystal lies 21 meV per atom above another structure of this formula, one from the Materials Project in space group Cmce."]}, "run_times": {"this_property": ["HSE06 single point with band energies (18 atoms, 3×3×3 k-mesh, bands at 5 k-points): 38 s on 16 vCPUs (AMD EPYC).", "r²SCAN single point with independent-particle optics (18 atoms, 80 k-points, 151 bands, k·p interpolation between the k-points): 39 s on 4 vCPUs (AMD EPYC).", "r²SCAN single point with independent-particle optics (18 atoms, 80 k-points, 1 k-point for the optics, 52 empty bands): 23 s on 4 vCPUs (AMD EPYC).", "Together these used 14 vCPU-minutes."]}}